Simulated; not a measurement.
{"formula": "CaC2O4N4H6", "space_group": "P2_1/c", "property": "orbital make-up of the electronic states", "method": {"name": "r²SCAN+rVV10, with Löwdin's projections of the states", "program": "our DFT code", "known_error": "In our tests on 61 crystals, our DFT code and VASP agreed within 0.05 eV on a centre and 1 point on a share nine times in ten, but another choice of orbitals often changes a share by 10 to 60% of itself, and typically moves a centre by 0.1 eV, or by 0.3 for an early metal's d and 0.7 for a metal's p."}, "notes": ["Our DFT code projects the states on free atoms' orbitals, made orthogonal by Löwdin's method, and our own script averages over energy, so counts and shares are approximate.", "A shell's centre is the mean energy of the middle 80% of its filled states, over all its element's atoms, and its marks are the means around their 10% and 90% points. Its count includes its share of the bonds, so a formally empty shell has one too.", "What a shell has below the lowest energy that is counted, as in the 2s bands of N, O and F, is left out, so its count can be short.", "Energies are from the valence-band top, and states are counted down to −12 eV. A shell may have gaps between its marks, so its centre is a mean and needn't be a level. Weight in a distant band can pull a mark far out, and the centre too.", "The shares of the highest filled and the lowest empty state are means over any states that are degenerate with them. Those within 0.3 eV can differ, since a flatter band nearby can outweigh that state.", "The empty d shell of Ca is projected on for the shares, and not for the counts.", "The d shell of Ca is wide enough to take in part of the neighbours' states, so its weight in the filled states can be too high.", "The remaining notes are on the crystal's structure and ground state.", "The gap in r²SCAN+rVV10 is typically 20 to 30% too narrow, by our tests."], "caution": "Some of these results are doubtful; see the notes after them.", "values": {"filled_shells": {"C 2p": {"electrons_per_atom": 1.5, "centre_eV": -5.7, "lower_mark_eV": -8.0, "upper_mark_eV": -4.6}, "O 2p": {"electrons_per_atom": 4.8, "centre_eV": -2.86, "lower_mark_eV": -6.7, "upper_mark_eV": -0.7}, "N 2p": {"electrons_per_atom": 3.8, "centre_eV": -4.77, "lower_mark_eV": -8.6, "upper_mark_eV": -0.6}, "H 1s": {"electrons_per_atom": 0.5, "centre_eV": -6.83, "lower_mark_eV": -9.1, "upper_mark_eV": -1.5}}, "shares_within_0.3_eV_of_the_valence_band_top_percent": {"N 2p": 62, "O 2p": 31, "H 1s": 3, "C 2p": 1, "Ca 3d": 1, "the rest": 2}, "shares_within_0.3_eV_of_the_conduction_band_bottom_percent": {"H 1s": 28, "C 2p": 8, "N 2p": 6, "O 2p": 5, "Ca 3d": 3, "the rest": 50}, "shares_of_the_highest_filled_state_percent": {"N 2p": 57, "O 2p": 37, "H 1s": 3, "Ca 3d": 1, "the rest": 2}, "shares_of_the_lowest_empty_state_percent": {"H 1s": 28, "N 2p": 6, "C 2p": 4, "O 2p": 3, "Ca 3d": 1, "the rest": 58}}, "structure": {"cell": {"a": 8.025, "b": 9.604, "c": 9.183, "beta": 114.83}, "sites": [["Ca", "4e", 0.203, 0.0254, 0.1883], ["C", "4e", 0.0743, 0.2451, 0.3895], ["C", "4e", 0.4608, 0.7298, 0.6987], ["O", "4e", 0.0339, 0.1388, 0.9335], ["O", "4e", 0.0621, 0.2202, 0.2504], ["O", "4e", 0.4047, 0.6592, 0.7862], ["O", "4e", 0.4583, 0.1545, 0.2614], ["N", "4e", 0.1284, 0.1404, 0.5014], ["N", "4e", 0.2161, 0.0213, 0.4759], ["N", "4e", 0.3026, 0.5742, 0.4816], ["N", "4e", 0.4392, 0.6772, 0.5523], ["H", "4e", 0.1443, 0.1656, 0.6142], ["H", "4e", 0.1929, 0.6192, 0.3905], ["H", "4e", 0.1532, 0.5645, -0.0054], ["H", "4e", 0.3496, 0.0202, 0.5592], ["H", "4e", 0.3529, 0.4978, 0.4342], ["H", "4e", 0.4532, 0.7458, 0.4725]], "relaxed_in": "r²SCAN+rVV10", "starting_structure": "a measured one from the Crystallography Open Database"}, "ground_state": {"method": "r²SCAN+rVV10", "program": "our DFT code", "energy_above_hull_meV_per_atom": 138, "magnetic_order": "none"}, "notes_on_the_results": {"notes": ["The rest of the states lies in shells that aren't named, such as most elements' outer s, or in no orbital, as between the atoms. At the conduction-band bottom it is so large that the named shells are a poor description. Most metals' empty p shells aren't projected on, so their neighbours' counts and shares take in part of that weight."]}, "run_times": {"this_property": ["Our DFT code, r²SCAN+rVV10 single point with density of states, 2 runs (68 atoms, 36 k-points, 336-point k-mesh for the density of states): 2.0 to 2.2 min each on 16 vCPUs (AMD EPYC).", "Of these, the runs added for the analysis of the shells (methods run: r²SCAN+rVV10) used 31 vCPU-minutes.", "Of these, the runs added for the analysis of the band edges (methods run: r²SCAN+rVV10) used 36 vCPU-minutes.", "A calculation may also rest on runs that weren't added for it."]}}